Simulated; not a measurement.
{"what": "Modifying a surface, as before an etch: added HBr, on bare amorphous Al₂O₃", "coverage": "6 HBr molecules in the cell, which is 5.4 per nm²", "series": "The coverage changes, through 1, 3, 6, 8 and 11 in the cell.", "method": "Plane-wave PAW DFT in our DFT code, with a smooth cutoff centred on 570 eV, a Γ-centred 2×2 mesh, a dipole correction, and Gaussian smearing of 0.02 eV, extrapolated to zero. Slabs and gases were relaxed in r²SCAN+rVV10. RPBE, rev-vdW-DF2 and HSE06 are single points on the r²SCAN+rVV10 structures and lattice, and of those only rev-vdW-DF2 has dispersion. The cell keeps the untreated lattice, so a modified layer can be strained. Energies have no zero-point, thermal or spin–orbit terms, and none is a barrier. Each slab's energy had a search for lower electronic states, spin-polarised ones included (a lighter one in HSE06). Each gas is the lowest of a few shapes, in each functional's own lowest spin, which needn't be the measured ground state.", "starting_surface": "Al₃₆H₆O₅₇, over 110.9 Å². The slab was cut from a glass that the learned potential PET-MAD-S 1.6 quenched from the melt, and that r²SCAN+rVV10 relaxed to zero stress. Its lower part is held, and carries three split water molecules. That potential placed the water, and annealed the slab, and r²SCAN+rVV10 then chose among several forms. This is one patch of 1.1 nm² of one glass, whose sites differ from each other and from other patches'.", "search": "Basin hopping with short anneals, on the learned potentials PET-MAD-XS and PET-MAD-S (1.6), which have no spin, tried 8,897 structures, with the added atoms on the surface, in its bonds and beneath it. From the lowest, 200 more were tried on another learned potential. The lowest structures at a neighbouring coverage (after a further search) and with other added elements were also tried here, first on a learned potential. The structure shown was missed by this coverage's own search, and found by a further search from a neighbouring coverage's lowest. The surface's own atoms could move, but none was added or lost. A structure didn't count if a molecule had come off (but for a hydride that hydrogen bonds hold), if two like added atoms had bonded, if one lay among the held atoms, or if it stood over 6 Å above the starting top. DFT calculated 23 of them and relaxed 17, with PET-MAD-S choosing the optimiser's steps. The lowest in this cell needn't be the real surface's form, nor one that it can reach.", "known_errors": "This surface's values haven't been checked against measurements. On elemental metals, r²SCAN+rVV10 overbound 14 measured adatoms by a mean 12% of their bonds (0.41 eV), and RPBE erred by 5%. Against nine measured enthalpies of reactions among main-group gases, the bare electronic energies were off by a mean 2% (0.16 eV) in r²SCAN+rVV10, 8% in RPBE, 5% in rev-vdW-DF2 and 2% in HSE06. Against four of tungsten's fluorides, which also lack spin–orbit coupling, r²SCAN+rVV10 overbound by a mean 7% (0.9 eV). Removal energies haven't been checked against measurements, and aren't etch rates. They can jump by several eV between coverages, with how well the hole heals. Of about 1,600 whose remaining atoms another calculation also reached, a fifth were over 10% lower with the rest in its lowest known form. RPBE's removal energies can be far below the others'. In one test each on Si, TiN and HfO₂, relaxing the slabs in RPBE at its own volume raised them by 1, 5 and 19% (up to 0.65 eV), which closed under a fifth of that difference. A second search, twice as hard and from another seed, ended over 0.05 eV a cell above or below the first in 3 of 78 plain overlayers, and in 33 of 76 rebuilt layers. Those 33 differed by a median 3% of the mean reaction energy (0.04 eV), and four by over 10%. On the same structures and one k-point, VASP differed from our DFT code by a mean 0.7% in both 173 reaction energies (0.01 eV) and 100 removal energies (0.03 eV). Lower structures can still have been missed. A rebuilt layer's shift of levels depends on the structure that its search ended in, which all the methods share. In 76 such layers a second search moved it by a mean 22% (0.24 eV) in r²SCAN+rVV10, and by up to 2 eV, with a change of sign. It moved 78 plain overlayers' shifts by a mean 4%, and seven of those by 0.05 to 0.5 eV.", "lowest_structure_in_r²SCAN+rVV10": "Back bonds broken in the cell: 12. Added atoms that lie beneath a neighbour, other than H on N, O or a halogen: 0. Atoms other than H, N, O, S and halogens that lie over 1.2 Å from the starting places that they best match: 4 Al (up to 4.9 Å; 2 lifted by over 1.5 Å, and at most 2.7). Still whole: 0 of the 6 HBr. New bonds among the surface's own atoms: 12 Al–O.", "reaction_energies_eV (negative is downhill)": [{"reaction": "HBr(g) → HBr(surface, split or whole)", "mean_from_the_starting_surface": {"r²SCAN+rVV10": -1.57, "RPBE": -1.01, "rev-vdW-DF2": -1.4, "HSE06": -1.35}, "methods_on_its_sign": "they agree", "mean_from_3_to_6_in_the_cell": {"r²SCAN+rVV10": -1.14, "RPBE": -0.6, "rev-vdW-DF2": -0.98, "HSE06": -0.94}}], "taking_off_an_atom": {"about": "The energy to take one atom of the surface into the gas, alone or with ligands from within 5 Å. PET-MAD-S ranked up to 12 unlike atoms that have enough within that reach, mostly with only their own and the nearest others, and DFT relaxed what the easiest of those left behind. That had no further search, so each value is an upper bound on its reaction's energy in this cell. A lone atom was taken from a modified site. Bonds and moves are net changes, since a like atom can drop into the hole. Only these products were tried.", "from_this_surface": [{"leaves_as": "AlBr₃(g)", "its_unpaired_electrons_in_r²SCAN+rVV10": 0, "energy_eV": {"r²SCAN+rVV10": 3.65, "RPBE": 1.7, "rev-vdW-DF2": 3.21, "HSE06": 2.73}, "methods_on_the_sign": "they agree", "bonds_cut": {"Al–O": 2, "Al–Br": 2}, "its_ligands": "It had 2 of its 3 ligands, and took 1 from other atoms.", "atoms_tried": 5, "largest_move_of_the_rest_Å": 2.13}, {"leaves_as": "H₂O(g)", "its_unpaired_electrons_in_r²SCAN+rVV10": 0, "energy_eV": {"r²SCAN+rVV10": 2.98, "RPBE": 1.92, "rev-vdW-DF2": 2.65, "HSE06": 2.59}, "methods_on_the_sign": "they agree", "bonds_cut": {"Al–O": 2, "O–H": 1}, "its_ligands": "It had 1 of its 2 ligands, and took 1 from other atoms.", "atoms_tried": 12, "largest_move_of_the_rest_Å": 0.45, "with_the_rest_in_its_lowest_known_form": {"about": "Another calculation reached a lower structure of the remaining atoms, by taking H₂O off the surface with added HBr (6 in the cell), in another structure of that surface. Getting there from this one may take several hops, which weren't calculated.", "energy_eV": {"r²SCAN+rVV10": 2.61, "RPBE": 2.36, "rev-vdW-DF2": 2.28, "HSE06": 2.8}}}]}, "the_modified_layer": {"about": "All in r²SCAN+rVV10, as means over each group. For the surface's own atoms, two numbers are the values before and after the modification. Bonds are judged by distance. A back bond joins two of the starting surface's atoms, other than H and terminal groups, and counts as broken once it's 25% longer or another atom has gone into it. ICOHP (more negative for a stronger covalent bond, and not a bond energy) and the bond order ICOBI come from our DFT code's own, still provisional projection, and compare only between bonds of the same elements. Bader's charges are left out where their basins are in doubt. Löwdin's depend on the projection, and show only trends.", "added_atoms": [{"atoms": "5 Br, bonded to 1 Al", "height_over_those_Å": 1.04, "Bader_charge_e": -0.79, "Löwdin_charge_e": -0.26, "Br–Al": {"length_Å": 2.287, "range_Å": [2.26, 2.32], "ICOHP_eV": -6.64, "ICOBI": 0.88}}, {"atoms": "1 Br, bonded to 2 Al", "height_over_those_Å": 1.57, "Bader_charge_e": -0.81, "Löwdin_charge_e": -0.23, "Br–Al": {"length_Å": 2.633, "range_Å": [2.56, 2.71], "ICOHP_eV": -3.12, "ICOBI": 0.38}}, {"atoms": "6 H, bonded to 1 O", "height_over_those_Å": 0.6, "Bader_charge_e": 0.62, "Löwdin_charge_e": 0.41, "H–O": {"length_Å": 0.971, "ICOHP_eV": -9.09, "ICOBI": 0.75}}], "lowest_and_highest_added_atom_over_the_starting_top_Å": [-3.33, 2.84], "mean_distance_to_the_nearest_like_added_atom_Å": {"Br": 3.69, "H": 3.03}, "the_surface's_atoms": [{"atoms": "3 Al, bonded to 1 Br of the added atoms", "rise_Å": 0.49, "Bader_charge_e": [2.58, 2.57], "change_of_Löwdin_charge_e": -0.14, "back_bonds_an_atom": {"before": 4.0, "kept": 3.3, "broken": 0.7, "new": {"O": 0.7}}, "kept_back_bonds": {"to": "O", "length_Å": [1.773, 1.809], "ICOHP_eV": [-6.15, -5.54], "ICOBI": [0.582, 0.498]}}, {"atoms": "2 lifted Al, bonded to 2 Br of the added atoms", "rise_Å": 2.4, "Bader_charge_e": [2.57, 2.49], "change_of_Löwdin_charge_e": -0.36, "back_bonds_an_atom": {"before": 4.0, "kept": 0.0, "broken": 4.0, "new": {"O": 2.0}}}, {"atoms": "5 O, bonded to 1 H of the added atoms", "rise_Å": 0.08, "Bader_charge_e": [-1.72, -1.51], "change_of_Löwdin_charge_e": 0.11, "back_bonds_an_atom": {"before": 2.8, "kept": 1.6, "broken": 1.2, "new": {"Al": 0.6}}, "kept_back_bonds": {"to": "Al", "length_Å": [1.818, 1.843], "ICOHP_eV": [-5.6, -5.28], "ICOBI": [0.5, 0.456]}}, {"atoms": "1 lifted O, bonded to 1 H of the added atoms", "rise_Å": 2.28, "Bader_charge_e": [-1.7, -1.54], "change_of_Löwdin_charge_e": 0.1, "back_bonds_an_atom": {"before": 2.0, "kept": 1.0, "broken": 1.0, "new": {"Al": 1.0}}, "kept_back_bonds": {"to": "Al", "length_Å": [1.726, 1.806], "ICOHP_eV": [-7.02, -5.3], "ICOBI": [0.684, 0.48]}}], "broken_back_bonds_in_the_cell": 12}, "levels_eV": {"about": "The edges are the highest filled and lowest empty levels on the mesh, from the vacuum over the top face. The whole slab's are often states of its untreated back, so the upper half's take only levels with a third or more of their weight above about the starting slab's middle, and can jump by 1 eV or more as a level crosses that share. They are a thin slab's, which may be surface states, and aren't the bulk's ionisation energy or electron affinity.", "edges": {"r²SCAN+rVV10": {"before": {"whole_slab": [-7.21, -2.87], "upper_half": [-7.21, -2.87]}, "after": {"whole_slab": [-7.47, -3.46], "upper_half": [-7.47, -2.65]}}, "HSE06": {"before": {"whole_slab": [-8.04, -2.64], "upper_half": [-8.04, -2.64]}, "after": {"whole_slab": [-8.0, -3.28], "upper_half": [-8.0, -2.56]}}}, "rise_of_the_vacuum_level_over_the_held_atoms'_potential": {"r²SCAN+rVV10": 0.75, "RPBE": 0.78, "rev-vdW-DF2": 0.67, "HSE06": 0.78}}, "other_structures": {"others_that_r²SCAN+rVV10_relaxed_to_within_0.01_to_0.2_eV_a_cell": 1, "some_with_other_sites_or_bonds (which needn't be the next lowest)": [{"r²SCAN+rVV10_energy_above_this_one_eV_a_cell": 0.32, "added_atoms": "6 Br bonded to 1 Al; 6 H bonded to 1 O. Broken bonds of the surface's own: 7. New ones: 6."}, {"r²SCAN+rVV10_energy_above_this_one_eV_a_cell": 0.63, "added_atoms": "6 H bonded to 1 O; 5 Br bonded to 1 Al; 1 Br bonded to 2 Al, with at least one of those over 0.6 Å above it. Broken bonds of the surface's own: 9. New ones: 8."}, {"r²SCAN+rVV10_energy_above_this_one_eV_a_cell": 1.69, "added_atoms": "5 Br bonded to 1 Al; 5 H bonded to 1 O; 1 Br bonded to 1 H; 1 H bonded to 1 Br. Broken bonds of the surface's own: 0. New ones: 1."}]}, "structure": {"about": "Relaxed in r²SCAN+rVV10, in Cartesian Å, and without its 35 deepest atoms.", "cell": [[10.363, 0.0, 0.0], [-0.074, 10.699, 0.0], [0.0, 0.0, 30.0]], "added": ["Br 0.04 7.05 14.93", "Br 4.55 3.29 14.08", "H 1.63 5.71 13.94", "Br 0.64 2.80 13.74", "Br 4.13 8.23 13.38", "Br 9.46 10.10 12.92", "H 9.13 4.03 12.26", "H 7.84 1.00 11.78", "Br 3.64 0.51 11.65", "H 5.55 9.37 11.47", "H 0.54 2.78 11.30", "H 3.93 8.50 8.76"], "others": ["O 2.26 5.51 13.22", "Al 2.62 3.75 12.98", "Al 10.04 7.89 12.83", "Al 2.66 6.95 12.22", "O 9.04 6.83 11.83", "O 1.07 7.56 11.72", "O 8.60 4.19 11.46", "O 7.12 1.46 11.33", "O 2.70 3.53 11.26", "Al 7.73 5.86 11.10", "O 6.28 4.70 11.05", "O 3.51 6.16 10.89", "O 6.08 9.69 10.73", "O 6.47 7.08 10.70", "Al 6.90 3.10 10.65", "O 0.07 2.57 10.47", "Al 10.29 6.73 10.45", "O 0.68 5.12 10.39", "Al 5.18 5.86 10.29", "Al 5.85 0.64 10.09", "Al 3.64 2.53 10.07", "Al 2.44 4.92 10.01", "O 5.41 2.34 9.97", "Al 6.99 8.48 9.80", "O 8.65 8.83 9.79", "Al 9.60 4.11 9.76", "O 0.99 10.29 9.54", "O 8.75 5.88 9.52", "Al 0.73 1.30 9.48", "O 8.06 3.17 9.26", "O 3.75 4.01 9.14", "O 2.42 1.62 9.09", "Al 10.07 9.23 8.96", "O 0.43 7.59 8.91", "O 2.98 8.68 8.71", "Al 2.71 10.55 8.65", "O 4.59 0.01 8.64", "O 7.07 0.52 8.62", "O 5.27 5.90 8.58", "O 2.34 5.76 8.43", "O 9.83 1.32 8.23", "O 6.24 8.45 8.14", "Al 8.11 1.86 8.09", "Al 1.99 7.36 8.06", "O 10.03 4.47 7.90", "Al 8.88 5.87 7.69", "Al 5.91 10.19 7.68", "Al 4.01 4.95 7.60", "O 9.97 9.60 7.25", "Al 5.88 6.84 7.18", "O 7.27 5.50 7.12", "O 1.94 10.63 6.96", "Al 0.95 4.02 6.78", "Al 0.23 0.58 6.74", "O 4.10 6.63 6.67", "O 2.73 4.05 6.62", "O 7.60 2.53 6.50", "O 9.01 7.10 6.36", "O 1.59 7.61 6.33", "O 0.80 2.33 6.24", "O 5.13 4.17 6.17", "Al 10.31 8.27 6.16", "Al 6.88 4.15 6.11", "O 5.97 10.43 5.97"]}, "run_times": ["r²SCAN+rVV10 relaxation of the starting surface in our DFT code, with other functionals' single points (99 atoms): 1,185 s on 16 vCPUs (Intel Xeon).", "r²SCAN+rVV10 relaxations of a gas in our DFT code, with other functionals' single points, 3 runs (2 to 4 atoms): 55 to 800 s each on 8 vCPUs (AMD EPYC).", "relaxations with the treatment undone, on the learned potential PET-MAD-S (1.6): 37 s on 16 vCPUs (AMD EPYC 9755).", "HSE06 single points in our DFT code, from r²SCAN+rVV10's states (99 atoms): 407 s on 32 vCPUs (Intel Xeon).", "basin hopping on the learned potentials PET-MAD-XS and PET-MAD-S (1.6), 5 runs (111 atoms): 2,094 to 3,177 s each on 16 vCPUs (AMD EPYC, Intel Xeon).", "random changes to structures, with no calculation: 8 s on 4 vCPUs (AMD EPYC).", "relaxations with a learned potential, and not DFT, 6 runs (111 atoms): 1 to 28 s each on one shared H100.", "r²SCAN+rVV10 relaxations of a coverage's candidates in our DFT code, with other functionals' single points, 3 runs (111 atoms): 607 to 1,347 s each on 16 vCPUs (AMD EPYC, AMD EPYC 9755, Intel Xeon 6975P-C).", "r²SCAN+rVV10 relaxations of the surfaces that products leave behind, in our DFT code, with other functionals' single points (107 atoms): 1,879 s on 16 vCPUs (AMD EPYC 9755).", "HSE06 single points in our DFT code, from r²SCAN+rVV10's states (111 atoms): 61 s on one H100."]}